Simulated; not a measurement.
{"formula": "ZnSnO3", "space_group": "Pnma", "property": "infrared spectrum", "method": {"name": "r²SCAN, from the harmonic vibrations at Γ and the Born charges", "program": "dft", "known_error": "In our tests of r²SCAN on 200 measured infrared and Raman lines of 41 crystals, half of the frequencies were within 1.6% and nine in ten within 7%, soft ones worst, but no intensity was compared with a measurement."}, "notes": ["By symmetry, the optical modes are 7Ag + 5B1g + 7B2g + 5B3g, seen in Raman spectra alone; 9B1u + 7B2u + 9B3u, seen in infrared spectra alone; and 8Au, seen in neither.", "Only a few kinds of bond are examined in naming a mode's motion, so it may also stretch others.", "The lines are at their harmonic, transverse frequencies, and a negative one is imaginary. Stability away from Γ wasn't calculated. Intensities are areas, averaged over directions and for a mole of the formula as it's written. A relative one has the largest as 100, and is null where symmetry forbids the line. Brackets give the direction of the field that is absorbed. Only the main shares of the kinetic energy are given.", "The values leave out spin–orbit coupling.", "The remaining notes are on the crystal's structure and ground state.", "The gap of an oxide of Zn, Cd, In or tetravalent Sn in r²SCAN is often half the real one."], "caution": "Some of these results are doubtful; see the notes after them.", "structure": {"cell": {"a": 5.323, "b": 7.809, "c": 5.292}, "sites": [["Zn", "4c", 0.0293, 0.25, 0.4927], ["Sn", "4a", 0, 0, 0], ["O", "4c", 0.4077, 0.25, 0.3735], ["O", "8d", 0.1727, 0.5701, 0.3317]], "relaxed_in": "r²SCAN", "starting_structure": "a calculated one from the Open Quantum Materials Database"}, "values": {"infrared_active_lines": 25, "strongest_line_cm-1": null, "as_calculated_for_the_unstable_structure": {"strongest_line_cm-1": 420, "its_intensity_km_per_mol": 677, "total_intensity_km_per_mol": 3438, "highest_polar_longitudinal_frequency_cm-1": 736, "lines": [{"frequency_cm-1": -57, "symmetry": "B2u (∥ b)", "relative_intensity": 27, "raman_active": false, "kinetic_energy": "O 65%, Sn 19%, Zn 16%"}, {"frequency_cm-1": 91, "symmetry": "B3u (∥ a)", "relative_intensity": 6, "raman_active": false, "kinetic_energy": "Zn 57%, Sn 22%, O 21%"}, {"frequency_cm-1": 107, "symmetry": "Au", "relative_intensity": null, "raman_active": false, "kinetic_energy": "Sn 51%, O 41%"}, {"frequency_cm-1": 115, "symmetry": "B1u (∥ c)", "relative_intensity": 3, "raman_active": false, "kinetic_energy": "Zn 71%, Sn 22%"}, {"frequency_cm-1": 119, "symmetry": "B3g", "relative_intensity": null, "raman_active": true, "kinetic_energy": "Zn 79%, O 21%"}, {"frequency_cm-1": 128, "symmetry": "Ag", "relative_intensity": null, "raman_active": true, "kinetic_energy": "Zn 95%"}, {"frequency_cm-1": 132, "symmetry": "Au", "relative_intensity": null, "raman_active": false, "kinetic_energy": "Sn 85%"}, {"frequency_cm-1": 144, "symmetry": "Au", "relative_intensity": null, "raman_active": false, "kinetic_energy": "Zn 81%"}, {"frequency_cm-1": 147, "symmetry": "B2u (∥ b)", "relative_intensity": 9, "raman_active": false, "kinetic_energy": "Sn 69%, Zn 19%"}, {"frequency_cm-1": 149, "symmetry": "B2g", "relative_intensity": null, "raman_active": true, "kinetic_energy": "Zn 96%"}, {"frequency_cm-1": 161, "symmetry": "B1g", "relative_intensity": null, "raman_active": true, "kinetic_energy": "Zn 83%, O 17%"}, {"frequency_cm-1": 169, "symmetry": "Au", "relative_intensity": null, "raman_active": false, "kinetic_energy": "O 62%, Sn 38%"}, {"frequency_cm-1": 170, "symmetry": "B1u (∥ c)", "relative_intensity": 8, "raman_active": false, "kinetic_energy": "Zn 47%, Sn 35%, O 19%"}, {"frequency_cm-1": 171, "symmetry": "B3u (∥ a)", "relative_intensity": 4, "raman_active": false, "kinetic_energy": "Zn 53%, Sn 39%"}, {"frequency_cm-1": 192, "symmetry": "B2g", "relative_intensity": null, "raman_active": true, "kinetic_energy": "Zn 97%"}, {"frequency_cm-1": 194, "symmetry": "Ag", "relative_intensity": null, "raman_active": true, "kinetic_energy": "Zn 88%"}, {"frequency_cm-1": 198, "symmetry": "B2u (∥ b)", "relative_intensity": 19, "raman_active": false, "kinetic_energy": "Sn 59%, O 22%, Zn 19%"}, {"frequency_cm-1": 210, "symmetry": "B3u (∥ a)", "relative_intensity": 3, "raman_active": false, "kinetic_energy": "Sn 60%, O 26%"}, {"frequency_cm-1": 220, "symmetry": "B1u (∥ c)", "relative_intensity": 11, "raman_active": false, "kinetic_energy": "Sn 77%, O 20%"}, {"frequency_cm-1": 248, "symmetry": "B1u (∥ c)", "relative_intensity": 23, "raman_active": false, "kinetic_energy": "O 50%, Sn 38%"}, {"frequency_cm-1": 255, "symmetry": "B3u (∥ a)", "relative_intensity": 0, "raman_active": false, "kinetic_energy": "O 70%, Sn 27%"}, {"frequency_cm-1": 257, "symmetry": "Au", "relative_intensity": null, "raman_active": false, "kinetic_energy": "Sn 96%"}, {"frequency_cm-1": 257, "symmetry": "B2u (∥ b)", "relative_intensity": 1, "raman_active": false, "kinetic_energy": "Sn 77%, Zn 15%"}, {"frequency_cm-1": 261, "symmetry": "B1g", "relative_intensity": null, "raman_active": true, "kinetic_energy": "O 90%"}, {"frequency_cm-1": 288, "symmetry": "B3g", "relative_intensity": null, "raman_active": true, "kinetic_energy": "O 80%, Zn 20%"}, {"frequency_cm-1": 294, "symmetry": "Ag", "relative_intensity": null, "raman_active": true, "kinetic_energy": "O 90%"}, {"frequency_cm-1": 297, "symmetry": "B3u (∥ a)", "relative_intensity": 29, "raman_active": false, "kinetic_energy": "Sn 43%, Zn 37%, O 21%"}, {"frequency_cm-1": 298, "symmetry": "B1u (∥ c)", "relative_intensity": 3, "raman_active": false, "kinetic_energy": "Sn 55%, Zn 32%"}, {"frequency_cm-1": 299, "symmetry": "Ag", "relative_intensity": null, "raman_active": true, "kinetic_energy": "O 96%", "motion": "stretches Zn–O"}, {"frequency_cm-1": 312, "symmetry": "B2g", "relative_intensity": null, "raman_active": true, "kinetic_energy": "O 99%"}, {"frequency_cm-1": 319, "symmetry": "B3u (∥ a)", "relative_intensity": 58, "raman_active": false, "kinetic_energy": "O 58%, Sn 37%", "motion": "stretches Zn–O"}, {"frequency_cm-1": 388, "symmetry": "B2g", "relative_intensity": null, "raman_active": true, "kinetic_energy": "O 98%"}, {"frequency_cm-1": 409, "symmetry": "B1u (∥ c)", "relative_intensity": 45, "raman_active": false, "kinetic_energy": "O 90%"}, {"frequency_cm-1": 415, "symmetry": "B1g", "relative_intensity": null, "raman_active": true, "kinetic_energy": "O 96%", "motion": "stretches Zn–O"}, {"frequency_cm-1": 420, "symmetry": "B2u (∥ b)", "relative_intensity": 100, "raman_active": false, "kinetic_energy": "O 81%, Sn 16%", "motion": "stretches Sn–O and Zn–O"}, {"frequency_cm-1": 442, "symmetry": "Au", "relative_intensity": null, "raman_active": false, "kinetic_energy": "O 90%", "motion": "stretches Zn–O and Sn–O"}, {"frequency_cm-1": 448, "symmetry": "Ag", "relative_intensity": null, "raman_active": true, "kinetic_energy": "O 99%", "motion": "stretches Zn–O"}, {"frequency_cm-1": 449, "symmetry": "B3u (∥ a)", "relative_intensity": 5, "raman_active": false, "kinetic_energy": "O 93%", "motion": "stretches Zn–O"}, {"frequency_cm-1": 450, "symmetry": "B1u (∥ c)", "relative_intensity": 32, "raman_active": false, "kinetic_energy": "O 91%", "motion": "stretches Zn–O"}, {"frequency_cm-1": 479, "symmetry": "B3g", "relative_intensity": null, "raman_active": true, "kinetic_energy": "O 100%", "motion": "stretches Sn–O"}, {"frequency_cm-1": 479, "symmetry": "B2g", "relative_intensity": null, "raman_active": true, "kinetic_energy": "O 98%", "motion": "stretches Zn–O"}, {"frequency_cm-1": 506, "symmetry": "Ag", "relative_intensity": null, "raman_active": true, "kinetic_energy": "O 98%", "motion": "stretches Zn–O and Sn–O"}, {"frequency_cm-1": 513, "symmetry": "B3g", "relative_intensity": null, "raman_active": true, "kinetic_energy": "O 99%", "motion": "stretches Zn–O and Sn–O"}, {"frequency_cm-1": 514, "symmetry": "B1g", "relative_intensity": null, "raman_active": true, "kinetic_energy": "O 100%", "motion": "stretches Sn–O"}, {"frequency_cm-1": 532, "symmetry": "B1u (∥ c)", "relative_intensity": 17, "raman_active": false, "kinetic_energy": "O 96%", "motion": "stretches Zn–O"}, {"frequency_cm-1": 533, "symmetry": "Au", "relative_intensity": null, "raman_active": false, "kinetic_energy": "O 96%", "motion": "stretches Sn–O"}, {"frequency_cm-1": 550, "symmetry": "Ag", "relative_intensity": null, "raman_active": true, "kinetic_energy": "O 99%", "motion": "stretches Sn–O"}, {"frequency_cm-1": 565, "symmetry": "B2g", "relative_intensity": null, "raman_active": true, "kinetic_energy": "O 99%", "motion": "stretches Zn–O"}, {"frequency_cm-1": 572, "symmetry": "B2u (∥ b)", "relative_intensity": 11, "raman_active": false, "kinetic_energy": "O 98%", "motion": "stretches Sn–O"}, {"frequency_cm-1": 581, "symmetry": "B3u (∥ a)", "relative_intensity": 19, "raman_active": false, "kinetic_energy": "O 89%", "motion": "stretches Zn–O"}, {"frequency_cm-1": 621, "symmetry": "B2u (∥ b)", "relative_intensity": 0, "raman_active": false, "kinetic_energy": "O 93%", "motion": "stretches Sn–O"}, {"frequency_cm-1": 624, "symmetry": "B1g", "relative_intensity": null, "raman_active": true, "kinetic_energy": "O 97%", "motion": "stretches Sn–O"}, {"frequency_cm-1": 638, "symmetry": "B3u (∥ a)", "relative_intensity": 47, "raman_active": false, "kinetic_energy": "O 94%", "motion": "stretches Sn–O"}, {"frequency_cm-1": 664, "symmetry": "Au", "relative_intensity": null, "raman_active": false, "kinetic_energy": "O 94%", "motion": "stretches Sn–O"}, {"frequency_cm-1": 681, "symmetry": "B1u (∥ c)", "relative_intensity": 26, "raman_active": false, "kinetic_energy": "O 95%", "motion": "stretches Sn–O"}, {"frequency_cm-1": 699, "symmetry": "B3g", "relative_intensity": null, "raman_active": true, "kinetic_energy": "O 100%", "motion": "stretches Sn–O"}, {"frequency_cm-1": 706, "symmetry": "B2g", "relative_intensity": null, "raman_active": true, "kinetic_energy": "O 100%", "motion": "stretches Sn–O"}]}}, "ground_state": {"method": "r²SCAN", "program": "dft", "energy_above_hull_meV_per_atom": 73, "magnetic_order": "none"}, "notes_on_the_results": {"notes": ["No line or strength counts as a value, since the structure is unstable.", "The Born charges, as means over directions and each element's atoms, are 2.37 for Zn, 4.23 for Sn and −2.20 for O. A line's dipole needn't follow from the mean Born charges, since their principal values run from −2.74 to −1.73 for O.", "An imaginary frequency means that in r²SCAN the crystal would distort along that vibration. Moving the atoms along the vibration at 57i cm⁻¹ would lower the space group to Pna2_1.", "The remaining notes are on the crystal's structure and ground state.", "Another structure of this formula, one from the Materials Project in space group R3c, lies 41 meV per atom below the crystal."]}, "run_times": {"this_property": ["r²SCAN DFPT Γ-point phonons, permittivity and Born charges with their ground state (20 atoms, 72 k-points, further k-points of its own for the field's response): 96 s on 16 vCPUs (Intel Xeon)."]}}